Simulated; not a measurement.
{"property": "binding of a point defect to a dislocation", "host": "GaAs", "host_structure": "zinc-blende", "dislocation": "90° Shockley partial", "burgers_vector": "1/6⟨112⟩, 2.31 Å long", "line": "⟨110⟩", "glide_plane": "{111}", "core": "Ga core", "form": "glide set, with the double-period reconstruction", "defect": "Ga vacancy", "series": ["Substitutes for Ga, and its vacancy, at the 90° Shockley partial (Ga core; double period) in GaAs, by defect", "Ga vacancy at the dislocations of GaAs, by dislocation"], "definition": "The defect's energy in the perfect crystal less that at its best place found at the core, each over the same cell without it, so that a positive value means attraction. The defect is defined by the atoms added and removed, and may take any shape. The main value has the Fermi level at the middle of each method's own gap, and on each side the charge that HSE06 makes stable there, among those found. The cores' own bands keep their filling.", "cell": "A periodic cell of 576 atoms, 16.0 Å long along the line, has two straight dislocations of opposite sign, joined by a ribbon of intrinsic stacking fault. Each lies 20 Å from the nearest other, and the cell was strained to cancel its mean stress, except along the line. The two cores are chemically unlike, and can carry opposite charges, which shifts each one's electrostatic potential. One dislocation takes the defect.", "method": "Plane-wave PAW DFT in our DFT code, at 0 K, with no vibrations or spin–orbit coupling. Every run has a cutoff of 330 eV (the middle of its fade, and below the program's default for many elements), with our DFT code's larger frozen core for As, and Gaussian smearing of 0.01 eV. r²SCAN relaxed the structures, at its own lattice. The values in HSE06 and a dielectric-dependent r²SCAN hybrid (8.6% exact exchange, which is 1/ε∞ in r²SCAN) are single points on those. Each supercell's energy follows our DFT code's search for lower electronic states, magnetic ones included. The reference is a perfect supercell of 576 atoms with the same length along the line. Forces are under 0.02 eV/Å, at the k-point (¼, ¼, ¼). Charged cells have Kumagai and Oba's correction, with r²SCAN's static permittivity (a mean of 13.7), and the two cells are aligned by the potential at the atoms farthest from the cores. A charge counts only where our own test finds its carriers bound to the defect, and not spread through the cell or along a core. A carrier that only a hybrid's own relaxation would trap is missed.", "search": "At the core the learned potential PET-MAD made 64 relaxations, from unlike sites and from random leaps. At each charge of the main search another learned potential relaxed 44 starts. In 128 more in all, a neighbour had filled the vacancy. DFT relaxed 37 structures: the lowest of those and some sites picked for their strain or bonding, and at other charges its own lowest and some with a bond opened, and some for their likeness to the crystal's best. The perfect crystal was searched likewise, with 21 in DFT.", "known_errors": "This kind of calculation missed its small check against measurements. In Si, r²SCAN binds neutral O 44% and neutral B 90% more strongly than measured, and neutral Au 53% more weakly, though measurements average over sites. A weaker check of sites, mostly against images of nitride alloys, passed with 9 of 10: in eight cases in GaN, AlN and diamond (four from one experiment) r²SCAN puts the solute on the observed side of the core, as its size alone would, and in GaN it picks the dislocation that gathers more Al, but not the one that gathers more Mg. Binding energies in other hosts, and the charge levels, are unchecked. In 15 repeats, a cell with 1.8 times the atoms changed r²SCAN's binding by 0.025 eV (3%) on average, and by up to 0.08 eV (20%) for a charged dopant in GaAs. In 5, a longer line changed it by 0.016 eV (1%) on average. In 29 random cases, two searches from different seeds, one twice as wide and neither with exchanges of atoms, gave main values within 0.05 eV in 25. For a vacancy and an interstitial in SiC they differed by 0.6 and 0.7 eV (19 and 66%). In 6 cases the energy at some charge differed by over 0.1 eV, so the other charges and the levels are less sure. On 67 bindings in 14 semiconductors, r²SCAN in VASP differed by 0.024 eV (2%) on average, and at most by 0.18 eV (43%), for Cu in InP. That leaves out five in which VASP ended in another spin state, and those in which it gave no value. In 58 tests of r²SCAN, PBEsol and RPBE on small cells, these settings gave forces within 0.5% of those at 600 eV with the default cores.", "doubts": ["A charged defect's binding here includes the electrostatic potential of a charged line, which depends on the distance to the other core, and in a real crystal on its screening."], "charge": {"at_the_core": 1, "in_the_perfect_crystal": -2}, "binding_energy_eV": {"r²SCAN": 1.83, "HSE06": 2.12, "dielectric-dependent r²SCAN hybrid": 1.9}, "agreement": "All find attraction. They span 0.29 eV, or 15% of their mean size.", "by_charge": {"+3": {"r²SCAN at the core": "3 As + 1 Ga at 1.72–2.64 Å from the defect's middle, 0.0 μB, but not stable while the clean core is neutral, so the core itself may hold these carriers", "r²SCAN in the perfect crystal": "1 As at 2.26 Å from the defect's middle, 0.0 μB"}, "+2": {"r²SCAN at the core": "3 As + 1 Ga at 1.98–2.63 Å from the defect's middle, 1.0 μB, but not stable while the clean core is neutral, so the core itself may hold these carriers", "r²SCAN in the perfect crystal": "1 As + 3 Ga at 2.26–2.70 Å from the defect's middle, 1.0 μB, and metastable, as freeing carriers to a band gains 0.21 eV"}, "+1": {"r²SCAN at the core": "3 As + 1 Ga at 2.06–2.64 Å from the defect's middle, 0.0 μB", "r²SCAN in the perfect crystal": "2 Ga + 1 As at 2.00–2.32 Å from the defect's middle, 0.0 μB", "binding_eV": {"r²SCAN": 2.59, "HSE06": 2.63}}, "0": {"r²SCAN at the core": "3 As + 1 Ga at 2.02–2.45 Å from the defect's middle, 1.0 μB", "r²SCAN in the perfect crystal": "4 As at 2.26–2.29 Å from the defect's middle, 3.0 μB", "binding_eV": {"r²SCAN": 2.03, "HSE06": 2.36}}, "−1": {"r²SCAN at the core": "3 As at 2.00–2.40 Å from the defect's middle, 0.0 μB", "r²SCAN in the perfect crystal": "4 As at 2.21–2.26 Å from the defect's middle, 0.0 μB", "binding_eV": {"r²SCAN": 1.59, "HSE06": 1.87}}, "−2": {"r²SCAN at the core": "changes the other dislocation's bonds, probably by passing carriers to it", "r²SCAN in the perfect crystal": "4 As at 2.17–2.35 Å from the defect's middle, 1.0 μB"}, "−3": {"r²SCAN at the core": "leaves electrons in a band", "r²SCAN in the perfect crystal": "4 As at 2.18 Å from the defect's middle, 0.0 μB", "binding_eV": {"HSE06": -0.85}}}, "charge_levels": {"about": "Transitions between the charges that count, in eV above the perfect crystal's valence edge, so with no shallow, hydrogen-like ones. HSE06 has only the charges that r²SCAN makes stable, or nearly so, in or near its gap, at the core or in the crystal. The core's are given only within the window in which the clean core stays neutral, as judged by the clean array's bands and by opening a bond to trap two carriers. Here it's narrowed by a deeper trap, which separate runs found by relaxing a guest's charged form without the guest.", "r²SCAN": {"crystal's_gap": 0.96, "in_the_perfect_crystal": {"+1/−1": 0.19, "−1/−2": 0.3, "−2/−3": 0.53}, "window": [0.25, 0.82], "at_the_core": {"+1/−1": 0.69}, "binding_eV_with_the_Fermi_level_at_the_window's_ends": [2.47, 0.78]}, "HSE06": {"crystal's_gap": 1.36, "in_the_perfect_crystal": {"+3/+1": 0.19, "+1/−2": 0.51, "−2/−3": 0.71}, "window": [0.48, 1.19], "at_the_core": {"+1/−1": 0.95}, "binding_eV_with_the_Fermi_level_at_the_window's_ends": [2.63, 0.59]}}, "structures_in_r²SCAN": {"about": "Of the main states. Atoms are given in Å from the middle of the defect, with z along the line, and at the core y normal to {111}. The crystal's nearest neighbours are 2.45 Å apart.", "clean_core": {"period_ang": 8.02, "in_8.02_ang_of_line": {"rings_of_3_4_5_or_7_atoms": {"5": 4, "7": 8}, "atoms_without_their_four_usual_neighbours": {"Ga bonded to 3 As and 1 Ga": 4}}, "shortest_and_longest_bonds_ang": {"Ga–As": [2.4, 2.6], "Ga–Ga": [2.47, 2.47]}, "least_and_greatest_bond_angle_deg": [92, 136]}, "at_the_core": {"ang_from_the_core's_middle": 0.9, "side": "the extra half-plane's (compressed)", "clean_site's_Voronoi_volume_percent_over_the_crystal's": -0.3, "clean_site's_neighbours": {"As": 3, "Ga": 1}, "electron's_potential_energy_at_the_clean_site_over_the_far_atoms'_eV": 0.71, "nearest_atoms": "3 As + 1 Ga at 2.06–2.64 Å from the defect's middle", "ang_off_its_site": 0.04, "host_atoms_that_moved_over_0.3_bonds": 2, "moment_added_to_the_cell_muB": 0.0, "charge_correction_eV": 0.05, "atoms": ["As 0.76 -0.79 -1.75", "As 0.62 2.12 0.61", "Ga -1.87 -0.05 -1.38", "As 0.64 -0.81 2.43", "As -3.09 -0.95 0.62", "Ga -2.08 -0.05 2.66", "Ga -0.33 3.20 -1.33", "Ga 3.30 -0.07 -1.33", "Ga 0.71 -3.26 -1.44", "As -2.58 2.32 -1.40", "Ga -0.36 3.23 2.50", "As 0.65 2.38 -3.46", "Ga 1.21 0.03 -4.09", "Ga 2.74 3.21 0.62", "Ga 0.68 -3.29 2.66", "Ga 3.42 -0.05 2.64", "As -2.62 2.36 2.65"]}, "in_the_perfect_crystal": {"nearest_atoms": "4 As at 2.17–2.35 Å from the defect's middle", "ang_off_its_site": 0.0, "host_atoms_that_moved_over_0.3_bonds": 0, "moment_added_to_the_cell_muB": 1.0, "charge_correction_eV": 0.22, "atoms": ["As -2.04 -0.75 0.03", "As 0.03 2.18 0.04", "As 1.05 -0.74 -1.77", "As 1.10 -0.78 1.93", "Ga -1.08 3.20 -1.88", "Ga -3.39 -0.05 -1.88", "Ga 0.07 -0.05 -3.90", "Ga -3.43 -0.05 1.89", "Ga -1.10 3.24 1.90", "Ga 3.35 -0.05 -2.03", "Ga 1.16 -3.15 -2.03", "Ga -2.34 -3.15 -0.01", "Ga 2.19 3.25 -0.01", "Ga 1.13 -3.22 1.96", "Ga 3.42 0.01 1.96", "Ga -0.01 0.00 3.96"]}}, "run_times": ["r²SCAN relaxation of the host alone in the dipole's cell, with a search for lower electronic states, in our DFT code (576 atoms): 49 s on one H100.", "a search of a defect's sites and shapes, with the learned potential PET-MAD, 2 runs (576 atoms): 192 to 207 s each on 16 vCPUs (AMD EPYC).", "r²SCAN relaxation of the defect in the dipole's cell, with a search for lower electronic states, in our DFT code, 17 runs (575 atoms): 49 to 332 s each on one H100.", "r²SCAN relaxation of the defect in the dipole's cell, with a search for lower electronic states, in our DFT code, 20 runs (575 atoms): 43 to 279 s each on one H200.", "relaxations with a learned potential, and not DFT, 23 runs (575 atoms): 3 to 13 s each on one shared H100.", "HSE06 single point of the defect in the dipole's cell, with a search for lower electronic states, in our DFT code, 4 runs (575 atoms): 100 to 113 s each on one H100.", "HSE06 single point of the host alone in the dipole's cell, with a search for lower electronic states, in our DFT code (576 atoms): 87 s on one H200.", "HSE06 single point of the defect in the dipole's cell, with a search for lower electronic states, in our DFT code, 2 runs (575 atoms): 90 to 101 s each on one H200.", "r²SCAN relaxation of carriers that the clean core traps, in the dipole's cell, with a search for lower electronic states, in our DFT code, 2 runs (576 atoms): 49 to 93 s each on one H200.", "HSE06 single point of carriers that the clean core traps, in the dipole's cell, with a search for lower electronic states, in our DFT code (576 atoms): 87 s on one H200.", "dielectric-dependent r²SCAN hybrid single point of the defect in the dipole's cell, with a search for lower electronic states, in our DFT code (575 atoms): 126 s on one H100.", "dielectric-dependent r²SCAN hybrid single point of the host alone in the dipole's cell, with a search for lower electronic states, in our DFT code (576 atoms): 120 s on one H200.", "r²SCAN relaxation of the host alone in the perfect supercell, with a search for lower electronic states, in our DFT code (576 atoms): 41 s on one H100.", "r²SCAN relaxation of the defect in the perfect supercell, with a search for lower electronic states, in our DFT code, 8 runs (575 atoms): 42 to 115 s each on one H200.", "r²SCAN relaxation of the defect in the perfect supercell, with a search for lower electronic states, in our DFT code, 13 runs (575 atoms): 47 to 559 s each on one H100.", "HSE06 single point of the defect in the perfect supercell, with a search for lower electronic states, in our DFT code, 5 runs (575 atoms): 97 to 410 s each on one H100.", "HSE06 single point of the host alone in the perfect supercell, with a search for lower electronic states, in our DFT code (576 atoms): 87 s on one H200.", "HSE06 single point of the defect in the perfect supercell, with a search for lower electronic states, in our DFT code (575 atoms): 87 s on one H200.", "dielectric-dependent r²SCAN hybrid single point of the defect in the perfect supercell, with a search for lower electronic states, in our DFT code (575 atoms): 150 s on one H100.", "dielectric-dependent r²SCAN hybrid single point of the host alone in the perfect supercell, with a search for lower electronic states, in our DFT code (576 atoms): 114 s on one H200."]}